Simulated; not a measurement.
{"formula": "KCr3Se3", "space_group": "P6_3/m", "property": "phonon spectrum", "method": {"name": "harmonic phonons by finite displacements in r²SCAN", "program": "The DFT code for the forces and phonopy 4.13 for the interpolation, with our own scripts for the force constants and sums", "known_error": "In our tests of r²SCAN on magnetic insulators, mostly with a U, the highest optical frequency at Γ, without any longitudinal shift, was typically 1% from the measured one and at worst 35% (17 crystals), and the entropy, which lacks the spins' part, up to 22% too low (4)."}, "notes": ["The force constants are from frozen waves at 4 distinct wavevectors, on a superlattice that is at least 9 Å across.", "The LO–TO splitting is from Born charges and ε∞ found by perturbation theory with PBEsol+U, on the crystal as relaxed in PBEsol+U, with a U of 2.8 eV on Cr, so the longitudinal modes and the highest frequency are less sure than the rest.", "On a superlattice under 10 Å across the displacements may be off by 5% or more, since it has few of the long waves on which they rest.", "The sums over the modes are given whether or not the crystal survives to each temperature, and leave out anharmonicity, thermal expansion and the spins' part.", "An instability between the calculated wavevectors could be missed, as could a weak one to a uniform strain.", "The Debye temperature is that of a Debye spectrum with the same mean frequency, and can lie far from the usual one, which rests on the sound waves.", "The dispersion's lines are in the reciprocal axes of the conventional cell, and run from Γ up to the wave that doubles the primitive cell. A point with * is interpolated, which is least sure for the lowest branches, and can make a real mode imaginary. At ζ = 0 the longitudinal modes have their shift for that direction. On a superlattice under 10 Å across, a low mode with * can be off by half or more, as one was in our test of HfVGe.", "The remaining notes are on the crystal's structure and ground state.", "r²SCAN can choose the wrong magnetic order, or give one to a crystal that really has none.", "r²SCAN puts the magnetic metals Cr, Fe and Co too low in energy beside many of their compounds, so this crystal's energy above the hull may be too high."], "caution": "The crystal's structure or ground state is in some doubt; see the notes after the results.", "structure": {"cell": {"a": 9.083, "c": 4.52}, "sites": [["K", "2c", "1/3", "2/3", 0.25], ["Cr", "6h", 0.0365, 0.2063, 0.25], ["Se", "6h", 0.3487, 0.2866, 0.25]], "relaxed_in": "r²SCAN", "starting_structure": "a guess, made by putting other elements into another crystal's structure, and relaxing or resizing it with learned potentials"}, "values": {"has_imaginary_modes": false, "highest_frequency_cm-1": 285, "optical_frequencies_at_gamma_cm-1": [40, 66, 70, 74, 74, 87, 87, 101, 101, 109, 109, 118, 123, 123, 126, 126, 135, 135, 142, 159, 168, 168, 171, 171, 172, 215, 222, 226, 236, 238, 238, 240, 240, 242, 257, 257, 257, 277, 277], "frequencies_at_zone_boundary_cm-1": {"M": [23, 26, 33, 40, 59, 66, 72, 79, 87, 93, 100, 104, 105, 113, 121, 123, 123, 125, 126, 134, 136, 140, 160, 168, 169, 170, 173, 174, 214, 222, 227, 236, 237, 238, 240, 240, 241, 257, 258, 263, 275, 277], "A": [67, 67, 67, 67, 87, 87, 98, 98, 98, 98, 98, 98, 111, 111, 111, 111, 134, 134, 144, 144, 144, 144, 157, 157, 187, 187, 187, 187, 206, 206, 206, 206, 217, 217, 240, 240, 244, 244, 283, 283, 283, 283], "L": [67, 67, 69, 69, 87, 87, 93, 93, 97, 97, 100, 100, 111, 111, 114, 114, 133, 133, 143, 143, 144, 144, 158, 158, 187, 187, 187, 187, 206, 206, 206, 206, 217, 217, 240, 240, 244, 244, 282, 282, 284, 284]}, "dispersion_cm-1": {"(ζ, 0, 0)": {"ζ = 0": [0, 0, 0, 40, 66, 70, 74, 74, 87, 87, 101, 109, 109, 118, 119, 123, 123, 126, 126, 135, 135, 142, 159, 168, 170, 171, 171, 172, 215, 222, 226, 236, 238, 238, 240, 240, 242, 257, 257, 260, 277, 277], "ζ = 1/4*": [15, 17, 28, 37, 64, 66, 73, 77, 86, 89, 102, 107, 108, 116, 120, 123, 124, 125, 126, 135, 135, 141, 160, 168, 170, 171, 172, 173, 214, 222, 227, 236, 237, 238, 240, 240, 242, 257, 258, 262, 276, 277], "ζ = 1/2": [23, 26, 33, 40, 59, 66, 72, 79, 87, 93, 100, 104, 105, 113, 121, 123, 123, 125, 126, 134, 136, 140, 160, 168, 169, 170, 173, 174, 214, 222, 227, 236, 237, 238, 240, 240, 241, 257, 258, 263, 275, 277]}, "(ζ, ζ, 0)": {"ζ = 0": [0, 0, 0, 40, 66, 70, 74, 74, 87, 87, 101, 109, 109, 118, 119, 123, 123, 126, 126, 135, 135, 142, 159, 168, 170, 171, 171, 172, 215, 222, 226, 236, 238, 238, 240, 240, 242, 257, 257, 260, 277, 277], "ζ = 1/3*": [27, 32, 34, 34, 61, 61, 76, 76, 91, 95, 95, 105, 105, 110, 121, 124, 124, 125, 125, 135, 135, 140, 160, 168, 168, 172, 172, 173, 214, 222, 228, 236, 237, 237, 240, 240, 241, 257, 261, 261, 276, 276], "ζ = 1/2": [23, 26, 33, 40, 59, 66, 72, 79, 87, 93, 100, 104, 105, 113, 121, 123, 123, 125, 126, 134, 136, 140, 160, 168, 169, 170, 173, 174, 214, 222, 227, 236, 237, 238, 240, 240, 241, 257, 258, 263, 275, 277]}, "(0, 0, ζ)": {"ζ = 0": [0, 0, 0, 40, 66, 74, 74, 75, 87, 87, 101, 101, 109, 109, 118, 123, 123, 126, 126, 135, 135, 142, 159, 168, 168, 171, 171, 172, 215, 222, 226, 238, 238, 240, 240, 242, 244, 257, 257, 257, 277, 277], "ζ = 1/4*": [39, 39, 62, 80, 80, 84, 84, 92, 93, 93, 101, 101, 101, 101, 112, 112, 113, 140, 140, 143, 143, 146, 155, 167, 170, 170, 175, 175, 212, 223, 223, 224, 226, 226, 227, 243, 245, 252, 270, 270, 282, 282], "ζ = 1/2": [67, 67, 67, 67, 87, 87, 98, 98, 98, 98, 98, 98, 111, 111, 111, 111, 134, 134, 144, 144, 144, 144, 157, 157, 187, 187, 187, 187, 206, 206, 206, 206, 217, 217, 240, 240, 244, 244, 283, 283, 283, 283]}}, "density_of_states": {"bin_width_cm-1": 20, "percent_of_modes": [0, 3, 3, 6, 13, 13, 6, 10, 9, 2, 7, 11, 7, 5, 4]}, "mean_frequency_cm-1": 157, "mean_frequency_by_element_cm-1": {"K": 92, "Cr": 195, "Se": 141}, "debye_temperature_of_the_mean_frequency_K": 302, "widest_gap_cm-1": 19, "branch_groups": [{"branches": 28, "range_cm-1": [0, 187], "kinetic_energy_percent": {"Se": 53, "Cr": 26, "K": 21}}, {"branches": 14, "range_cm-1": [206, 285], "kinetic_energy_percent": {"Cr": 77, "Se": 23}}], "zero_point_energy_meV_per_atom": 29.3, "vibrational_free_energy_meV_per_atom": {"50 K": 29, "100 K": 24, "200 K": 3, "298 K": -28, "600 K": -169, "1000 K": -414}, "vibrational_entropy_J_per_K_mol_atoms": {"50 K": 4.2, "100 K": 12.7, "200 K": 26.3, "298 K": 35.5, "600 K": 52.4, "1000 K": 65.0}, "isochoric_heat_capacity_J_per_K_mol_atoms": {"50 K": 8.0, "100 K": 16.5, "200 K": 22.1, "298 K": 23.6, "600 K": 24.6, "1000 K": 24.8}, "isochoric_specific_heat_at_298_K_J_per_g_K": 0.382, "mean_on_site_force_constant_N_per_m": {"K": 20, "Cr": 131, "Se": 110}, "rms_displacement_along_one_axis_at_298_K_Å": {"K": 0.162, "Cr": 0.105, "Se": 0.109}, "rms_displacement_along_one_axis_at_0_K_Å": {"K": 0.07, "Cr": 0.046, "Se": 0.044}, "rms_displacement_by_axis_at_298_K_Å": {"K": {"c": 0.178, "perpendicular to c": 0.154}, "Cr": {"c": 0.091, "perpendicular to c": 0.112}, "Se": {"c": 0.097, "perpendicular to c": 0.115}}}, "ground_state": {"method": "r²SCAN", "program": "dft", "energy_above_hull_meV_per_atom": 8, "magnetic_order": "antiferromagnetic"}, "notes_on_the_results": {"notes": ["The optical frequencies at Γ are without the shift of the longitudinal modes, which takes none above the highest.", "The zone's boundary is listed only where a wave doubles the cell. The softest mode there has 55% of its kinetic energy on Se and 39% on Cr, and moves the atoms mostly perpendicular to c.", "The forces are those of its calculated antiferromagnetic order at 0 K.", "The remaining notes are on the crystal's structure and ground state.", "Without a U, the gap in r²SCAN of a compound with moments on an open d shell can be several times too narrow."]}, "run_times": {"this_property": ["r²SCAN single point, 40 runs (spin-polarised): from 58 s (14 atoms, 360 k-points) to 14 min (28 atoms, 180 k-points) on 16 vCPUs, summing to 3.8 h.", "PBEsol+U single point, 5 runs (14 atoms, spin-polarised): from 14 s (45 k-points) to 36 s (200 k-points) on 4 vCPUs (Intel Xeon), summing to 1.7 min.", "PBEsol+U single point (14 atoms, 288 k-points, spin-polarised): 21 s on 16 vCPUs (Intel Xeon).", "PBEsol+U search for the lowest filling of the orbitals, 2 runs (14 atoms, 16 k-points, spin-polarised, light settings): 18 to 20 s each on 4 vCPUs (Intel Xeon).", "PBEsol+U relaxation (14 atoms, 112 k-points, spin-polarised, 5 steps): 18 s on 16 vCPUs (Intel Xeon).", "PBEsol+U single point with band energies, 2 runs (14 atoms, 200 k-points, spin-polarised): 14 s (bands at 58 k-points) and 29 s (bands at 25 k-points) on 16 vCPUs.", "PBEsol+U DFPT permittivity and Born charges with their ground state (14 atoms, 200 k-points, 360-point k-mesh for the density and further k-points of its own for the field's response, spin-polarised): 3.3 min on 32 vCPUs (Intel Xeon).", "phonopy, phonon spectrum and thermal properties from given force constants (14 atoms): 4 s on 4 vCPUs (AMD EPYC).", "phonopy, phonon density of states from given force constants (14 atoms): 2 s on 4 vCPUs (AMD EPYC).", "phonopy, phonon dispersion from given force constants (14 atoms): 2 s on 4 vCPUs (AMD EPYC).", "Together these used 64 vCPU-hours."]}}